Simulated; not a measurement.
{"series": "Crystals of M(hmds)2(tmeda) (hmds is C[Si](C)(C)[N-][Si](C)(C)C; tmeda is CN(C)CCN(C)C)", "what_changes": "the metal M, or the crystal's form", "about": "These values are gathered from the members' own records, and the series may have further members that aren't given here. A pair of members is compared in the methods that have both. The methods disagree on it if two put it in opposite orders, each by more than any stated margin, and it's otherwise too close to tell if one is within that margin. Signs are counted likewise. A percentage is null where the mean size is within the margin. Agreement between methods doesn't show that they're right.", "quantities": [{"quantity": "the static energy of sublimation, in kJ/mol", "methods_and_checks": ["Plane-wave PAW DFT in VASP 6.6.1, at 520 eV, without spin–orbit coupling. rev-vdW-DF2 relaxed the crystal, with its cell and in its starting symmetry unless a mode at Γ proved clearly unstable, and the free molecule. r²SCAN-D4, r²SCAN+rVV10 and, in all but the dearest crystals, PBE0-D4 are single points on those structures. The compound is taken to stay this crystal and to evaporate whole: melting, other crystal forms, the loss of a ligand and decomposition weren't calculated, so a value doesn't show that it can be sublimed. In a check against measurements, rev-vdW-DF2 met our marks for enthalpies and temperatures, but missed our mark for changes between like compounds. They're mostly halides, carbonyls, cyclopentadienyls and β-diketonates, with no amide or alkoxide. Some vibrations, single points and gases' shapes were redone after its first scores. On 69 measured crystals the enthalpy's mean error was 13% in rev-vdW-DF2, 13% in r²SCAN-D4, 19% in r²SCAN+rVV10 and 11% in PBE0-D4, with biases of +8%, +3%, +17% and +3%. Part of that is the measurements', as two of one compound differ by 13% on average, in the 39 that have several. In rev-vdW-DF2 the change between 92 like pairs was off by 14 kJ/mol (81% of its mean size), with the right sign in 40 of the 53 changes of 10 kJ/mol or more. On 29, the kelvins at which a measured pressure is reached were off by 8%, 12%, 8% and 12%, in that order of methods, and the pressures by a mean 1.0, 1.6, 1.0 and 1.7 powers of ten. For the 16 metal-organics, hypothetical packings included, log10 of the calculated pressure over the measured one averaged +1.2, +1.9, +0.1 and +2.4, and 9 M(acac)3's entropies of sublimation were 12 to 20% too high, which r²SCAN+rVV10's high enthalpies offset. Hypothetical packings were off by 24% in 25 enthalpies and 15% in 6 temperatures, in rev-vdW-DF2. The worst temperature, ZrBr4's, was off by -44%."], "members": [{"member": "Ca(hmds)2(tmeda) in C2/c, hypothetical, packed as its analogue in COD 7701556", "rev-vdW-DF2": 160.3, "r²SCAN-D4": 143.6, "r²SCAN+rVV10": 161.4, "PBE0-D4": 138.6}, {"member": "Cr(hmds)2(tmeda) in C2/c, COD 4338217", "rev-vdW-DF2": 155.8, "r²SCAN-D4": 140.5, "r²SCAN+rVV10": 158.9}, {"member": "Sr(hmds)2(tmeda) in C2/c, COD 7701556", "rev-vdW-DF2": 162.0, "r²SCAN-D4": 144.5, "r²SCAN+rVV10": 162.7, "PBE0-D4": 140.5}, {"member": "Ba(hmds)2(tmeda) in C2/c, hypothetical, packed as its analogue in COD 7701556", "rev-vdW-DF2": 163.2, "r²SCAN-D4": 145.9, "r²SCAN+rVV10": 163.4, "PBE0-D4": 143.7}, {"member": "Yb(hmds)2(tmeda) in C2/c, COD 7108369", "rev-vdW-DF2": 160.0, "r²SCAN-D4": 143.1, "r²SCAN+rVV10": 161.2, "PBE0-D4": 139.0}], "agreement": {"margin": 2.0, "all methods": {"on_each_member's_sign": {"agree": 5, "disagree": 0}, "on_each_pair's_order": {"agree": 5, "disagree": 0, "too_close_to_tell": 5}}, "r²SCAN-D4 against rev-vdW-DF2": {"on_each_member's_sign": {"agree": 5, "disagree": 0}, "on_each_pair's_order": {"agree": 6, "disagree": 0, "too_close_to_tell": 4}, "mean_difference": -16.7, "mean_absolute_difference_as_percent_of_the_mean_size": 10.4, "mean_absolute_difference_in_changes_between_members_as_percent_of_their_mean_size": 29.8}, "r²SCAN+rVV10 against rev-vdW-DF2": {"on_each_member's_sign": {"agree": 5, "disagree": 0}, "on_each_pair's_order": {"agree": 5, "disagree": 0, "too_close_to_tell": 5}, "mean_difference": 1.26, "mean_absolute_difference_as_percent_of_the_mean_size": 0.8, "mean_absolute_difference_in_changes_between_members_as_percent_of_their_mean_size": 37.5}, "PBE0-D4 against rev-vdW-DF2": {"on_each_member's_sign": {"agree": 4, "disagree": 0}, "on_each_pair's_order": {"agree": 2, "disagree": 0, "too_close_to_tell": 4}, "mean_difference": -20.9, "mean_absolute_difference_as_percent_of_the_mean_size": 13.0, "mean_absolute_difference_in_changes_between_members_as_percent_of_their_mean_size": null}}}]}